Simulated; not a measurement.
{"formula": "RhPd3Pt3", "space_group": "R-3", "property": "relaxed structure and formation energy", "method": {"name": "r²SCAN", "program": "dft", "known_error": "On alloys and other crystals with few anions or none in our tests, it missed measured formation enthalpies by 0.05 eV per atom and volumes by 1.5% on average. Its competing phases and elements may have used any of our builds. Put on one zero, their energies agreed within 0.13 meV per atom in nine of ten, but about one magnetic run in fifty ended in another state."}, "notes": ["A learned potential took the relaxation's first steps, and DFT finished it. No distortion of lower symmetry was looked for, except any that an order of spins or orbitals brings, so the crystal may be unstable against one.", "The values with spin–orbit coupling rest on a further run, with no atom moved and the spins started along c. All the others leave it out.", "The hull is built from a list of measured and predicted phases of these elements, in the same method. Most of those were relaxed by a learned potential and then loosely by DFT, which in a few left the potential's cell as it was.", "In our tests the cohesive energies of 22 transition metals missed by 0.4 eV per atom on average, and a compound carries its elements' errors in proportion.", "The states at the Fermi level are averaged over about 0.1 eV.", "The formation energy is relative to fcc Rh, fcc Pd (ferromagnetic in r²SCAN, unlike the real metal; the moments lower that metal by about 10 meV per Pd atom) and fcc Pt.", "Our list of phases has no other structure of this formula, so none was compared.", "The magnetic orders were compared without spin–orbit coupling, which is strong on Rh, and can change which is lowest.", "r²SCAN can give a metal moments that are too large, or that the real one lacks, and can choose the wrong order."], "values": {"formation_energy_eV_per_atom": -0.012, "energy_above_hull_meV_per_atom": 24, "cohesive_energy_eV_per_atom": 4.98, "band_gap_eV": 0.0, "states_at_fermi_level_per_eV_per_atom": 1.17, "unenhanced_sommerfeld_coefficient_mJ_per_K2_per_mol_of_atoms": 2.75, "density_g_per_cm3": 15.95, "volume_Å3_per_atom": 14.98, "magnetic_order": "ferromagnetic", "kind_of_order_is_decided_in_this_method": true, "net_moment_μB_per_formula_unit": 3.6, "formation_energy_with_spin_orbit_eV_per_atom": -0.015, "band_gap_with_spin_orbit_eV": 0.0, "states_at_fermi_level_with_spin_orbit_per_eV_per_atom": 1.22, "dimensions_of_bonding": 3, "is_polar": false, "nearest_neighbours_Å": {"Pt–Pt": 2.73, "Rh–Pt": 2.74, "Pd–Pd": 2.75}, "neighbours": {"Rh": "6 Pt (3 at 2.74 and 3 at 2.75 Å) and 6 Pd (3 at 2.77 and 3 at 2.78 Å) [cuboctahedron]", "Pd": "5 Pd (1 at 2.75, 2 at 2.76 and 2 at 2.78 Å), 5 Pt at 2.75 to 2.79 Å and 2 Rh at 2.77 and 2.78 Å [cuboctahedron]", "Pt": "5 Pt (1 at 2.73, 2 at 2.78 and 2 at 2.79 Å), 2 Rh at 2.74 and 2.75 Å and 5 Pd at 2.75 to 2.79 Å [cuboctahedron]"}, "lowest_mixture_of_other_formulas": [{"formula": "PdPt", "space_group": "R-3m", "share_of_atoms": 0.619, "formation_energy_eV_per_atom": -0.04, "structure_is_from": "the Materials Project"}, {"formula": "Pd5Pt3", "space_group": "R-3m", "share_of_atoms": 0.191, "formation_energy_eV_per_atom": -0.035, "structure_is_from": "Alexandria"}, {"formula": "Rh3Pt", "space_group": "I4/mmm", "share_of_atoms": 0.191, "formation_energy_eV_per_atom": -0.023, "structure_is_from": "the Materials Project"}], "energy_above_that_mixture_meV_per_atom": 24}, "structure": {"cell": {"a": 7.324, "c": 13.544}, "sites": [["Rh", "6c", 0, 0, 0.2474], ["Pd", "18f", 0.0477, 0.2375, 0.4157], ["Pt", "18f", 0.0513, 0.2408, 0.9162]], "relaxed_in": "r²SCAN", "before_relaxation": {"source": "a calculated one from the Alexandria database", "space_group": "R-3", "cell": {"a": 7.379, "c": 13.645}, "sites": [["Rh", "6c", 0, 0, 0.2483], ["Pd", "18f", 0.0483, 0.2378, 0.4156], ["Pt", "18f", 0.0502, 0.2395, 0.9159]]}}, "run_times": {"relaxation_and_ground_state": ["The learned potential PET-MAD, first guess at the structure, which DFT may not use (14 atoms): 8 s on 4 vCPUs (AMD EPYC).", "r²SCAN single point, 2 runs (14 atoms): 13 s (162 k-points, light settings) and 18 s (50 k-points, spin-polarised) on 4 vCPUs (Intel Xeon).", "r²SCAN single point, 14 runs (spin-polarised): from 9 s (14 atoms, 6×6×6 k-mesh, light settings) to 2.9 min (28 atoms, 256 k-points) on 16 vCPUs (Intel Xeon), summing to 7.0 min.", "r²SCAN relaxation, 2 runs (spin-polarised, 4 steps): 18 s (14 atoms, 175 k-points) and 2.5 min (28 atoms, 105 k-points) on 16 vCPUs (Intel Xeon).", "r²SCAN single point (14 atoms, 162 k-points, spin-polarised, light settings): 81 s on 16 vCPUs (Intel Xeon).", "r²SCAN single point with band energies (14 atoms, 8×8×8 k-mesh, bands at 246 k-points, spin-polarised): 52 s on 16 vCPUs (AMD EPYC).", "r²SCAN single point with density of states (14 atoms, 80 k-points, 640-point k-mesh for the density of states, spin-polarised): 28 s on 16 vCPUs (Intel Xeon).", "r²SCAN+SOC single point with density of states (14 atoms, 80 k-points, 640-point k-mesh for the density of states): 1.7 min on 16 vCPUs (Intel Xeon).", "Together these used 3.8 vCPU-hours."]}}